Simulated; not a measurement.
{"formula": "Mg(NO3)2·2H2O", "space_group": "P2_1/c", "property": "Seebeck coefficient against doping and temperature", "of": {"carriers": "holes"}, "method": {"name": "Boltzmann equation at a constant relaxation time, on r²SCAN's bands with spin–orbit coupling and without rVV10", "program": "The DFT code and BoltzTraP2 26.3.1", "known_error": "In our only tests with gaps over 1 eV in r²SCAN, on three oxides and TiCoSb, whose gaps reach 2.2 eV, it fell short of all 14 measured coefficients, typically by a third. Our checks add no k-points between the lines that a note describes, so a value can occasionally be off by several times what they show, above all where many bands cross near an edge, as in a supercell."}, "notes": ["Each mass is that of one parabolic band with as many holes and the same conductivity or Seebeck coefficient.", "While one sign of carrier conducts, the coefficient depends on how the relaxation time changes with energy, and not on its length. The second set of values has scattering in proportion to the density of states, which in doped crystals missed measurements by more, nearly always falling short, and sometimes had the wrong sign.", "Doping only moves the Fermi level in the static crystal's bands, which is crude at 10²¹ per cm³. Phonon drag and polarons are left out, and whether the crystal can be so doped or so heated isn't calculated.", "The remaining notes are on the crystal's structure and ground state.", "The gap in r²SCAN+rVV10 is typically 20 to 30% too narrow, by our tests."], "caution": "Some of these results are doubtful; see the notes after them.", "values": {"net_doping_per_cm3": [1e+18, 1e+19, 1e+20, 1e+21], "seebeck_coefficient_microvolt_per_K": {"300 K": [800, 602, 404, 213], "600 K": [854, 656, 458, 259], "900 K": [873, 674, 476, 276]}, "seebeck_coefficient_with_scattering_by_density_of_states_microvolt_per_K": {"300 K": [731, 533, 337, 158], "600 K": [832, 634, 436, 243], "900 K": [870, 671, 473, 276]}, "seebeck_coefficient_by_axis_microvolt_per_K": {"best conducting": {"300 K": [817, 618, 421, 228], "600 K": [860, 661, 463, 263], "900 K": [874, 675, 476, 276]}, "second": {"300 K": [765, 567, 369, 177], "600 K": [836, 638, 439, 242], "900 K": [869, 670, 472, 274]}, "third": {"300 K": [734, 536, 339, 148], "600 K": [834, 636, 438, 245], "900 K": [882, 684, 486, 290]}}, "conductivity_over_relaxation_time_1e18_per_ohm_m_s": {"300 K": [0.0029, 0.029, 0.29, 2.7], "600 K": [0.002, 0.02, 0.2, 1.9], "900 K": [0.0015, 0.015, 0.15, 1.5]}, "conductivity_over_relaxation_time_by_axis_1e18_per_ohm_m_s": {"best conducting": {"300 K": [0.0061, 0.061, 0.61, 5.9], "600 K": [0.0046, 0.046, 0.46, 4.4], "900 K": [0.0036, 0.036, 0.36, 3.5]}, "second": {"300 K": [0.0022, 0.022, 0.21, 1.8], "600 K": [0.0012, 0.012, 0.12, 1.1], "900 K": [0.00087, 0.0087, 0.087, 0.83]}, "third": {"300 K": [0.00037, 0.0037, 0.036, 0.28], "600 K": [0.00018, 0.0018, 0.018, 0.16], "900 K": [0.00013, 0.0013, 0.013, 0.13]}}, "fermi_level_below_the_valence_band_top_eV": {"300 K": [-0.18, -0.12, -0.06, 0.01], "600 K": [-0.41, -0.3, -0.18, -0.05], "900 K": [-0.67, -0.49, -0.31, -0.12]}, "conductivity_mass_in_electron_masses": {"300 K": [9.8, 9.8, 9.9, 11], "600 K": [14, 14, 14, 15], "900 K": [18, 18, 18, 19]}, "seebeck_mass_in_electron_masses": {"300 K": [11, 11, 11, 11], "600 K": [8.2, 8.2, 8.1, 7.9], "900 K": [6.3, 6.3, 6.3, 6.0]}, "highest_power_factor_over_relaxation_time_1e10_W_per_m_K2_s": {"300 K": 12, "600 K": 13, "900 K": 11}, "doping_at_that_power_factor_per_cm3": {"300 K": 1e+21, "600 K": 1e+21, "900 K": 1e+21}, "seebeck_coefficient_at_that_power_factor_microvolt_per_K": {"300 K": 213, "600 K": 259, "900 K": 276}, "gap_of_these_bands_eV": 4.04}, "structure": {"cell": {"a": 5.682, "b": 5.862, "c": 8.504, "beta": 91.21}, "sites": [["Mg", "2a", 0, 0, 0], ["N", "4e", 0.2508, 0.1543, 0.3025], ["H", "4e", 0.3261, 0.7003, 0.0971], ["H", "4e", 0.3963, 0.7009, 0.4384], ["O", "4e", 0.0605, 0.1144, 0.2311], ["O", "4e", 0.2592, 0.7409, 0.4988], ["O", "4e", 0.2481, 0.2314, 0.9275], ["O", "4e", 0.4413, 0.0825, 0.2537]], "relaxed_in": "r²SCAN+rVV10", "starting_structure": "a calculated one from the Materials Project"}, "ground_state": {"method": "r²SCAN+rVV10", "program": "dft", "energy_above_hull_meV_per_atom": 0, "magnetic_order": "none"}, "notes_on_the_results": {"notes": ["The holes are so heavy that they may hop rather than move in bands, which the calculation assumes.", "The bands have a gap of 4.04 eV, against a gap of 4.04 eV without spin–orbit coupling.", "Within 0.3 eV of their top, the valence bands have maxima at Γ (one valley), at Γ (one valley, 0.04 eV lower), at the zone-boundary point k = (0, 0, 0.5) (one valley, 0.13 eV lower) and at the zone-boundary point k = (0, 0, 0.5) (one valley, 0.14 eV lower). Here k is in the reciprocal axes of the conventional cell. Valleys with a barrier of under 15 meV between them count as one. Where two bands cross, the interpolation can make the crossing look like a valley.", "The sums count the calculated bands' states within 1.2 eV of the band edges, with BoltzTraP2's limit on the Fermi function's argument (fd._FD_XMAX) set to 60. For the second set, our script finds the mean squared velocity at each energy in bins of 0.005 meV, on up to eight randomly shifted k-meshes.", "BoltzTraP2 interpolated the bands from 351 k-points that symmetry leaves distinct, and misses further points near the edges by about 1 meV. The crystal's lattice planes lie up to 8.5 Å apart, so each k-point near a band edge was put on a line of 12 across the zone, at right angles to those planes. As a check, the sums were repeated with lines of half as many, and with a Fourier series that is smoother from one line to the next, each time with other random shifts. That changes the given tables of Seebeck coefficients and conductivities by 3% or less, with a coefficient's size taken as at least 86 μV/K and at most 500.", "The values without an axis are for grains of all orientations side by side. In so low a symmetry the axes are the conductivity's principal ones, which are found anew at each doping and temperature. It can conduct under 5% as well along the third as it does at best, so the coefficient there is of little use.", "The highest power factor is sought among the dopings of 10¹⁷ to 10²¹ per cm³ that give the coefficient the carriers' own sign, and leave the Fermi level within 0.5 eV of the gap. At 300, 600 and 900 K it is still rising at one of those limits."]}, "run_times": {"this_property": ["r²SCAN single point (30 atoms, 36 k-points): 12 s on 4 vCPUs (AMD EPYC).", "r²SCAN single point (30 atoms, 150 k-points): 9 s on 16 vCPUs (AMD EPYC).", "r²SCAN single point with band energies (30 atoms, 36 k-points, bands at 96 k-points): 10 s on 16 vCPUs (AMD EPYC).", "r²SCAN single point with band energies (30 atoms, 36 k-points, bands at 5 k-points): 12 s on 4 vCPUs (AMD EPYC).", "r²SCAN+SOC single point with band energies, 2 runs (30 atoms, 36 k-points): 27 s (bands at 48 k-points) and 29 s (bands at 66 k-points) on 16 vCPUs (AMD EPYC).", "r²SCAN+SOC single point with band energies, 2 runs (30 atoms, 36 k-points): 93 s (bands at 133 k-points) and 1.8 min (bands at 134 k-points) on 16 vCPUs (Intel Xeon).", "BoltzTraP2, band interpolation and Boltzmann transport, 3 runs (30 atoms, 14 bands): from 21 s (351 irreducible k-points) to 23 s (180 irreducible k-points) on 4 vCPUs (AMD EPYC), summing to 66 s.", "BoltzTraP2, band interpolation and search for valleys (30 atoms, 14 bands, 90 irreducible k-points): 2 s on 4 vCPUs (Intel Xeon).", "Together these used 79 vCPU-minutes."]}}